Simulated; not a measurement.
{"formula": "ZnTe6O13", "space_group": "R-3", "property": "spin–orbit splittings at the band edges", "method": {"name": "r²SCAN with spin–orbit coupling", "program": "dft", "known_error": "In our tests on 11 semiconductors with no atom heavier than tellurium, r²SCAN's split-off energies were typically 5% under the measured ones (in Carrier and Wei, arXiv:cond-mat/0403409), while its gaps are usually too narrow, and its spin splittings have had only one test against measurement (Sakano et al., arXiv:1205.3005)."}, "notes": ["The bands, and so the gap, were made self-consistent with spin–orbit coupling, with no atom moved.", "The crystal has an inversion, which with time reversal keeps every level twofold, so no band's spins are split.", "Coordinates of k are in the reciprocal axes of the conventional cell.", "The remaining notes are on the crystal's structure and ground state.", "The gap in r²SCAN is typically 20 to 30% too narrow, by our tests."], "structure": {"cell": {"a": 10.197, "c": 19.157}, "sites": [["Zn", "6c", 0, 0, 0.2419], ["Te", "18f", 0.0624, 0.2329, 0.9088], ["Te", "18f", 0.0826, 0.2377, 0.4041], ["O", "6c", 0, 0, 0.4124], ["O", "18f", -0.0009, 0.7478, 0.4476], ["O", "18f", 0.0521, 0.1946, 0.813], ["O", "18f", 0.0548, 0.183, 0.0704], ["O", "18f", 0.0894, 0.8854, 0.3072]], "relaxed_in": "r²SCAN", "starting_structure": "a measured one from the Crystallography Open Database"}, "values": {"r²SCAN_gap_without_the_coupling_eV": 3.5, "r²SCAN_gap_with_the_coupling_eV": 3.44, "valence_top_at": "near k = (0.37, 0.25, 0.5)", "conduction_bottom_at": "zone-boundary point k = (0, 0, 1.5)", "valence_spin_splitting_meV": 0, "valence_spin_splitting_coefficient_α_eV_Å": 0, "conduction_spin_splitting_meV": 0, "conduction_spin_splitting_coefficient_α_eV_Å": 0}, "ground_state": {"method": "r²SCAN", "program": "dft", "energy_above_hull_meV_per_atom": 8, "magnetic_order": "none"}, "notes_on_the_results": {"notes": ["Without the coupling, neither edge is a threefold level that lies clear of the other bands, so no split-off energy is given."]}, "run_times": {"this_property": ["r²SCAN+SOC single point with band energies (40 atoms, 3×3×3 k-mesh, with a search for the band edges over many further k-points): 43 s on 16 vCPUs (AMD EPYC)."]}}